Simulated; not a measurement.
{"formula": "Ta2NbMn", "space_group": "P4/mmm", "property": "plasma frequency and Fermi velocity", "method": {"name": "r²SCAN", "program": "The DFT code and BoltzTraP2 26.3.1", "known_error": "In our tests on 28 metals, its plasma frequencies missed the measured ones by 13% in the median and were mostly too high, most of all in the magnets Fe and FeSn, at 1.7 and 2.6 times the measured."}, "notes": ["BoltzTraP2 interpolated the bands from 288 irreducible k-points. The sums over the Fermi surface are at 300 K, without spin–orbit coupling. The plasma frequency is Drude's, unscreened. All electrons are taken to have one mean free path λ, which isn't calculated. Correlations that make electrons heavier are left out."], "structure": {"cell": {"a": 3.136, "c": 6.55}, "sites": [["Ta", "2g", 0, 0, 0.2708], ["Nb", "1c", 0.5, 0.5, 0], ["Mn", "1d", 0.5, 0.5, 0.5]], "relaxed_in": "r²SCAN", "starting_structure": "a calculated one from the Alexandria database"}, "values": {"plasma_frequency_eV": 6.36, "rms_fermi_velocity_1e5_m_per_s": 6.23, "resistivity_times_mean_free_path_1e-16_ohm_m2": 7.85, "lowest_plasma_frequency_eV": 5.11, "highest_plasma_frequency_eV": 6.9, "resistivity_times_mean_free_path_along_best_axis_1e-16_ohm_m2": 6.81, "resistivity_times_mean_free_path_along_worst_axis_1e-16_ohm_m2": 11.3}, "ground_state": {"method": "r²SCAN", "program": "dft", "energy_above_hull_meV_per_atom": 69, "magnetic_order": "none"}, "notes_on_the_results": {"notes": ["The plasma frequency is 6.90 eV in the ab plane and 5.11 along c, with a root mean square of 6.36. On their own k-mesh, these sums have 0.64 states per eV and atom at the Fermi level.", "The resistivity times λ is 6.81 × 10⁻¹⁶ Ω m² in the ab plane and 11.3 along c, with a harmonic mean of 7.85."]}, "run_times": {"this_property": ["r²SCAN single point with band energies, 3 runs (4 atoms, 648 k-points): from 7 s (bands at 126 k-points) to 12 s (bands at 288 k-points) on 4 vCPUs (AMD EPYC), summing to 30 s.", "BoltzTraP2, band interpolation and Boltzmann transport, 2 runs (4 atoms, 6 bands): 12 s (288 irreducible k-points) and 13 s (126 irreducible k-points) on 4 vCPUs (AMD EPYC).", "Together these used 3.7 vCPU-minutes."]}}